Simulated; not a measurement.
{"material": "amorphous SiO₂/largely crystalline HfO₂ with an oxide layer of Th, at 10.9×10¹⁴ cations/cm²", "family": "thinner and thicker dipole layers between amorphous silica and largely crystalline hafnia", "design": {"dopant": "Th", "codopant": null, "share": 50, "cations": 12}, "added_cations_1e14_per_cm2": {"Th": 10.88}, "method": "Learned potentials made this structure. NEP89 quenched the two films, and PET-MAD relaxed them, and then, with every mass set to 25 u, melted the middle of the stack at 5000 K, held it at 3200 K for 4.5 ps, cooled it to 1400 K in 9 ps and then to 100 K, and relaxed it. r²SCAN at 500 eV (PAW, Γ point, dipole correction) then relaxed it for up to 12 steps, towards 0.12 eV/Å. Atoms tagged 0 stayed where the potentials put them, and those tagged 2 moved as one body. The undoped stacks' and crystalline oxides' values were calculated beforehand in the DFT code, with the same PAW files. A threshold shift is the vacuum step of a blank, which is the same stack with a layer of HfO₂, less this stack's. The blank's layer has as many cations as this one. What HSE06 adds to the blank is taken from a blank with eight. No cell was tested for whether bonds still join the silica to the hafnia.", "check_against_measurements": "At this dose the method failed its check. With La, Al and Y, mean shifts from the blank were 0.37 V off, where predicting no shift gives 0.29, though the three came out in the measured order. From the stack with no layer, which wasn't the check's zero, they were 0.20 V off. The measured values were interpolated or scaled from other doses, and the other elements and quantities are unchecked at this one. No measured shift was compared for Th.", "limits": "There is no silicon channel, gate metal or fixed charge, and the layer was put at the interface by hand. The potentials have no explicit long-range electrostatics. PET-MAD's energies favour large dipoles more than r²SCAN's do, so it probably exaggerates differences between layers. The slab's free faces can set its gap. The melt's height is fixed by an assumed volume for each oxide, which the added thickness mostly repeats.", "note": "This is one small glass. Its step scatters from glass to glass by 0.6 to 1.2 V, depending on the layer, so only the mean of many is a prediction. A state's shares are as the DFT code divides it among the atoms, and another division would give other shares.", "zero_of_the_shifts": "The blank only adds HfO₂ to HfO₂, which should shift nothing, yet its vacuum step lies 0.41 ± 0.05 V from that of the stack with no layer, for an unknown cause. So the zero of these shifts is unsure by about that much, and those from the blank were mostly more negative than the measured ones.", "threshold_shift_of_all_cells_V": {"mean": -0.515, "standard_error": 0.069, "cells": 127, "mean_from_the_stack_with_no_layer": -0.105}, "r2SCAN": {"vacuum_step_hafnia_less_silica_eV": -1.391, "slab_gap_eV": 4.211, "highest_filled_state_shares": {"Si": 0.02, "O": 0.94, "Hf": 0.02, "Th": 0.03}, "lowest_empty_state_shares": {"Si": 0.01, "O": 0.45, "Hf": 0.12, "Th": 0.42}, "threshold_shift_V": -0.267, "largest_force_left_eV_per_angstrom": 0.082, "dopants": {"Th": {"effective_coordination_number": 5.85, "oxygen_bond_angstrom": 2.358, "share_of_its_oxygens_on_Si": 0.37, "share_of_its_oxygens_on_Hf": 0.54}}, "Si_O_Si_bridges": 40, "oxygens_on_one_Si": 16, "O_O_bonds": 0}, "structure_from_the_learned_potentials": {"cell_angstrom": [10.5, 10.5, 31.0], "elements": "Si O Si Si Si O O O O Si O O Si O O O O O Si O O Si O O Si Si O Si O Si O O O O Si O O Si O Si O O O Si Si O Si Si Si O Si O O O Si O O O O O O O O Si O O O O O Si O O Hf O Hf O O O O O O Hf O O O Hf Hf O Hf O O Hf Hf Hf O O Hf O Hf O O Hf Hf Hf O Hf O O O Hf O O Hf Hf Hf O O O O O O Hf O O Hf O O O O O O O O O O Hf O O Hf Hf O O O O Th Th Th Th O O O O O O O O Th O O O Th O O O Th O Th O Th Th Th O O O Th O O O O O", "tags": "000010011100010000011100110110011101101110000110110000111001101111001000221212122212212122222111211121122122221122122121122111222221111112111111111111111111111111111111111111111111", "positions_angstrom": [[8.664, 9.329, 6.123], [10.185, 8.838, 6.062], [7.684, 6.596, 5.976], [7.259, 2.282, 8.402], [0.564, 4.432, 13.885], [2.057, 10.131, 6.044], [5.978, 1.662, 7.608], [6.657, 3.249, 11.912], [8.662, 7.931, 12.322], [1.912, 1.825, 8.953], [9.453, 3.037, 5.129], [3.985, 9.291, 7.519], [4.941, 5.082, 6.149], [0.688, 0.672, 9.149], [10.035, 4.465, 7.378], [1.264, 8.725, 8.107], [8.048, 9.364, 7.643], [1.68, 3.224, 8.175], [7.469, 8.053, 8.442], [6.916, 4.251, 16.077], [3.545, 7.635, 9.808], [3.451, 8.842, 10.964], [6.226, 5.941, 5.633], [8.746, 0.332, 5.512], [5.629, 4.535, 9.054], [6.934, 4.852, 11.582], [8.416, 2.32, 7.286], [8.851, 8.915, 11.047], [4.697, 3.372, 9.662], [5.539, 1.998, 6.062], [4.389, 0.881, 5.792], [9.691, 3.818, 14.526], [10.034, 2.761, 11.515], [7.188, 1.533, 9.815], [3.386, 0.126, 6.833], [2.006, 9.608, 10.675], [2.436, 2.034, 10.461], [2.026, 5.938, 5.996], [8.05, 1.232, 15.53], [8.803, 7.945, 13.932], [7.03, 3.889, 8.552], [6.88, 1.986, 5.139], [7.811, 8.13, 5.374], [4.512, 8.522, 8.82], [0.859, 4.606, 8.292], [0.351, 4.801, 9.819], [8.174, 10.126, 15.902], [1.22, 8.806, 6.486], [10.035, 4.379, 11.168], [6.072, 5.466, 10.318], [9.922, 4.499, 5.749], [8.8, 5.603, 5.354], [1.813, 5.718, 7.597], [5.887, 7.891, 8.301], [0.893, 7.264, 15.265], [8.113, 9.339, 14.48], [0.377, 5.038, 12.397], [4.932, 5.23, 7.752], [3.539, 5.602, 5.531], [10.193, 8.748, 10.13], [9.609, 9.96, 16.664], [0.9, 5.006, 5.233], [4.614, 9.704, 10.075], [0.883, 9.553, 9.437], [7.73, 8.34, 10.006], [1.06, 5.678, 14.808], [4.967, 3.49, 5.838], [1.839, 7.519, 5.743], [10.308, 3.392, 17.224], [8.409, 1.913, 5.715], [7.998, 6.759, 7.59], [3.024, 1.074, 8.077], [6.255, 5.289, 24.345], [7.367, 3.539, 24.055], [5.638, 2.429, 20.33], [10.088, 0.037, 23.857], [0.64, 7.011, 19.92], [7.698, 1.79, 25.869], [0.815, 8.5, 22.137], [4.889, 1.786, 25.821], [10.087, 3.532, 23.853], [3.591, 0.036, 25.444], [3.054, 8.739, 18.875], [2.119, 0.036, 24.052], [7.369, 0.041, 24.055], [3.795, 4.304, 18.082], [1.004, 1.786, 24.334], [6.122, 5.626, 22.109], [1.005, 8.786, 24.337], [2.447, 8.787, 25.867], [2.446, 1.789, 25.86], [8.843, 3.536, 25.442], [1.005, 5.285, 24.335], [9.197, 3.253, 21.82], [4.275, 4.2, 13.823], [6.88, 1.293, 19.187], [6.256, 8.79, 24.343], [3.274, 6.498, 20.985], [2.249, 8.157, 20.654], [8.943, 5.244, 21.655], [4.839, 0.039, 23.861], [4.949, 7.229, 21.768], [3.535, 2.548, 14.551], [8.842, 0.039, 25.444], [7.7, 5.287, 25.871], [4.059, 0.268, 21.946], [10.141, 1.787, 25.813], [4.89, 5.288, 25.82], [2.118, 7.036, 24.053], [6.253, 1.79, 24.344], [5.042, 1.175, 14.947], [1.023, 5.204, 22.223], [3.592, 7.035, 25.445], [3.589, 3.536, 25.444], [0.374, 1.006, 20.329], [10.086, 7.035, 23.853], [4.889, 8.786, 25.817], [3.82, 2.325, 21.543], [2.446, 5.286, 25.866], [2.337, 3.894, 19.802], [1.298, 1.062, 18.436], [8.845, 7.037, 25.445], [7.699, 8.793, 25.87], [7.42, 3.356, 20.908], [2.314, 3.653, 21.732], [3.588, 8.821, 22.055], [4.838, 7.037, 23.86], [10.141, 5.284, 25.81], [4.838, 3.537, 23.861], [2.118, 3.538, 24.048], [10.141, 8.782, 25.813], [10.268, 0.964, 13.863], [9.671, 10.041, 19.698], [6.254, 8.864, 22.237], [8.594, 7.722, 20.652], [10.124, 6.886, 21.726], [10.269, 3.032, 20.101], [7.367, 7.04, 24.06], [3.188, 0.295, 18.775], [0.578, 4.444, 18.753], [4.16, 3.256, 16.391], [8.148, 6.717, 14.767], [1.583, 3.141, 13.874], [2.194, 0.073, 20.695], [5.33, 8.039, 17.723], [5.09, 1.618, 10.881], [0.218, 1.475, 16.042], [5.542, 5.636, 14.831], [2.025, 5.031, 17.588], [9.084, 1.209, 21.588], [5.14, 7.963, 15.388], [6.106, 1.296, 22.072], [4.333, 10.267, 17.139], [8.99, 10.432, 11.601], [3.325, 1.23, 12.89], [9.338, 5.482, 18.649], [3.804, 9.63, 14.689], [4.834, 0.069, 20.159], [6.54, 5.69, 12.888], [8.529, 4.944, 11.184], [8.089, 1.546, 12.889], [6.955, 9.826, 16.926], [2.23, 8.136, 15.361], [2.265, 0.962, 15.438], [5.921, 1.561, 16.959], [4.72, 5.928, 17.252], [9.536, 8.063, 18.456], [7.551, 7.146, 17.831], [8.868, 5.151, 16.28], [1.175, 1.246, 12.193], [7.541, 10.247, 20.976], [10.407, 8.011, 14.2], [0.003, 7.083, 16.634], [6.281, 0.607, 12.425], [7.253, 5.606, 20.072], [5.77, 7.416, 19.908], [5.381, 4.294, 19.482], [4.275, 2.117, 18.651], [3.677, 8.727, 12.514], [1.053, 2.148, 22.124]]}, "structure_after_r2SCAN": {"cell_angstrom": [10.5, 10.5, 31.0], "elements": "Si O Si Si Si O O O O Si O O Si O O O O O Si O O Si O O Si Si O Si O Si O O O O Si O O Si O Si O O O Si Si O Si Si Si O Si O O O Si O O O O O O O O Si O O O O O Si O O Hf O Hf O O O O O O Hf O O O Hf Hf O Hf O O Hf Hf Hf O O Hf O Hf O O Hf Hf Hf O Hf O O O Hf O O Hf Hf Hf O O O O O O Hf O O Hf O O O O O O O O O O Hf O O Hf Hf O O O O Th Th Th Th O O O O O O O O Th O O O Th O O O Th O Th O Th Th Th O O O Th O O O O O", "tags": "000010011100010000011100110110011101101110000110110000111001101111001000221212122212212122222111211121122122221122122121122111222221111112111111111111111111111111111111111111111111", "positions_angstrom": [[8.664, 9.329, 6.123], [10.185, 8.838, 6.062], [7.684, 6.596, 5.976], [7.259, 2.282, 8.402], [0.776, 4.716, 13.801], [2.057, 10.131, 6.044], [5.978, 1.662, 7.608], [6.708, 3.29, 11.896], [8.656, 8.035, 12.28], [1.9, 1.823, 8.922], [9.453, 3.037, 5.129], [3.985, 9.291, 7.519], [4.941, 5.082, 6.149], [0.672, 0.685, 9.112], [10.035, 4.465, 7.378], [1.264, 8.725, 8.107], [8.048, 9.364, 7.643], [1.68, 3.224, 8.175], [7.469, 8.053, 8.442], [7.057, 4.318, 16.011], [3.546, 7.64, 9.811], [3.44, 8.871, 10.928], [6.226, 5.941, 5.633], [8.746, 0.332, 5.512], [5.632, 4.548, 9.062], [6.989, 4.893, 11.574], [8.416, 2.32, 7.286], [8.87, 8.977, 10.99], [4.689, 3.393, 9.657], [5.539, 1.998, 6.062], [4.389, 0.881, 5.792], [9.899, 4.198, 14.496], [10.085, 2.846, 11.494], [7.227, 1.541, 9.815], [3.386, 0.126, 6.833], [2.002, 9.635, 10.633], [2.446, 2.05, 10.414], [2.026, 5.938, 5.996], [8.263, 1.516, 15.398], [8.927, 8.158, 13.859], [7.021, 3.888, 8.544], [6.88, 1.986, 5.139], [7.811, 8.13, 5.374], [4.512, 8.522, 8.82], [0.859, 4.606, 8.292], [0.375, 4.851, 9.793], [8.456, 10.426, 15.789], [1.22, 8.806, 6.486], [10.08, 4.456, 11.15], [6.09, 5.483, 10.322], [9.922, 4.499, 5.749], [8.8, 5.603, 5.354], [1.813, 5.718, 7.597], [5.887, 7.891, 8.301], [1.113, 7.539, 15.064], [8.319, 9.616, 14.374], [0.49, 5.178, 12.286], [4.932, 5.23, 7.752], [3.539, 5.602, 5.531], [10.194, 8.726, 10.078], [9.923, 10.258, 16.466], [0.9, 5.006, 5.233], [4.6, 9.729, 10.037], [0.87, 9.569, 9.415], [7.716, 8.398, 9.994], [1.44, 6.0, 14.552], [4.967, 3.49, 5.838], [1.839, 7.519, 5.743], [10.606, 3.817, 17.085], [8.409, 1.913, 5.715], [7.998, 6.759, 7.59], [3.024, 1.074, 8.077], [6.539, 5.653, 24.061], [7.651, 3.903, 23.77], [5.913, 2.795, 20.08], [10.372, 0.401, 23.573], [0.917, 7.303, 19.62], [7.981, 2.154, 25.584], [1.092, 8.85, 21.839], [5.172, 2.151, 25.536], [10.371, 3.896, 23.569], [3.875, 0.4, 25.16], [3.317, 9.11, 18.593], [2.403, 0.4, 23.768], [7.652, 0.405, 23.771], [4.038, 4.666, 17.897], [1.287, 2.15, 24.05], [6.363, 5.994, 21.86], [1.289, 9.15, 24.052], [2.73, 9.152, 25.582], [2.73, 2.153, 25.576], [9.127, 3.901, 25.158], [1.289, 5.649, 24.051], [9.474, 3.613, 21.552], [4.334, 4.473, 13.526], [7.157, 1.722, 18.897], [6.54, 9.155, 24.059], [3.564, 6.863, 20.647], [2.517, 8.508, 20.349], [9.204, 5.614, 21.447], [5.123, 0.403, 23.576], [5.205, 7.608, 21.497], [3.723, 2.842, 14.353], [9.126, 0.403, 25.159], [7.983, 5.652, 25.587], [4.35, 0.602, 21.653], [10.424, 2.152, 25.529], [5.173, 5.652, 25.535], [2.401, 7.4, 23.769], [6.536, 2.154, 24.06], [5.318, 1.598, 14.736], [1.317, 5.565, 21.939], [3.875, 7.4, 25.161], [3.873, 3.9, 25.16], [0.658, 1.372, 20.057], [10.37, 7.4, 23.569], [5.173, 9.15, 25.532], [4.101, 2.652, 21.282], [2.73, 5.65, 25.581], [2.619, 4.232, 19.562], [1.563, 1.438, 18.163], [9.129, 7.401, 25.16], [7.983, 9.157, 25.586], [7.697, 3.727, 20.644], [2.614, 3.986, 21.49], [3.834, 9.169, 21.765], [5.122, 7.401, 23.576], [10.425, 5.649, 25.526], [5.122, 3.901, 23.577], [2.402, 3.902, 23.764], [10.425, 9.146, 25.528], [10.385, 1.191, 13.803], [9.936, 10.415, 19.409], [6.498, 9.259, 21.965], [8.893, 8.104, 20.394], [10.404, 7.231, 21.453], [10.579, 3.421, 19.872], [7.651, 7.404, 23.776], [3.473, 0.662, 18.474], [0.875, 4.929, 18.588], [4.336, 3.746, 16.105], [8.265, 6.987, 14.74], [1.711, 3.362, 13.89], [2.476, 0.437, 20.403], [5.618, 8.414, 17.513], [5.108, 1.626, 10.856], [0.515, 1.875, 15.922], [5.548, 5.809, 14.752], [2.316, 5.481, 17.403], [9.371, 1.579, 21.314], [5.324, 8.229, 15.222], [6.406, 1.646, 21.788], [4.651, 10.611, 16.883], [9.097, 10.494, 11.516], [3.458, 1.392, 12.775], [9.53, 5.808, 18.496], [4.043, 9.947, 14.512], [5.116, 0.432, 19.856], [6.706, 5.747, 12.897], [8.572, 4.999, 11.136], [8.124, 1.58, 12.778], [7.307, 10.112, 16.874], [2.376, 8.513, 15.175], [2.521, 1.23, 15.321], [6.236, 2.027, 16.709], [5.022, 6.262, 17.101], [9.768, 8.412, 18.193], [7.811, 7.426, 17.619], [8.976, 5.417, 16.205], [1.237, 1.336, 12.148], [7.826, 10.61, 20.687], [10.546, 8.195, 14.006], [0.216, 7.293, 16.426], [6.307, 0.575, 12.378], [7.509, 5.951, 19.856], [6.088, 7.831, 19.69], [5.634, 4.651, 19.279], [4.529, 2.502, 18.366], [3.69, 8.837, 12.473], [1.358, 2.485, 21.861]]}, "run_times": ["melt and quench of 2 cells with the learned potential PET-MAD, 64 runs (180 atoms): 2,198 to 5,347 s each on 4 vCPUs (AMD EPYC, Intel Xeon).", "r²SCAN relaxation, 127 runs (180 atoms): 214 to 1,680 s each on 16 vCPUs (AMD EPYC, Intel Xeon).", "HSE06 single point, 4 runs (180 atoms): 546 to 1,137 s each on 16 vCPUs (AMD EPYC, Intel Xeon)."]}